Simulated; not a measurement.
{"series": "Loss of NEtMe from Mg(NEtMe)Z as a radical, in the gas", "what_changes": "the ligand Z, which stays", "about": "These values are gathered from the members' own records, and the series may have further members that aren't given here. A pair of members is compared in the methods that have both. The methods disagree on it if two put it in opposite orders, each by more than any stated margin, and it's otherwise too close to tell if one is within that margin. Signs are counted likewise. A percentage is null where the mean size is within the margin. Agreement between methods doesn't show that they're right.", "quantities": [{"quantity": "the reaction's enthalpy at 298 K, in kJ/mol", "methods_and_checks": ["Single points, in Gaussian bases, on PBE0-D3(BJ) structures, with shared vibrational and spin–orbit terms. CCSD(T) is in a triple-zeta basis, with MP2's correction to quadruple zeta. A member may never have been made. The check that follows covers only the members that are marked as within it. On 36 measured main-group bond enthalpies (nearly all to H, halogens or alkyls, and none of them to Ga or In), ωB97M-V is off by a mean of 10 kJ/mol (3.1%), and passes the marks that were set beforehand."], "members": [{"member": "MgCp(NEtMe) (Z = Cp)", "ωB97M-V": 295.3, "PBE0-D3(BJ)": 269.4, "r²SCAN-D4": 262.2, "ωB97M(2)": 282.0, "CCSD(T)": 294.1}, {"member": "MgCl(NEtMe) (Z = Cl)", "ωB97M-V": 291.1, "PBE0-D3(BJ)": 267.9, "r²SCAN-D4": 261.6, "ωB97M(2)": 280.1, "CCSD(T)": 294.0}, {"member": "Mg(NEtMe)2 (Z = NEtMe, ethylmethylamido)", "ωB97M-V": 296.8, "PBE0-D3(BJ)": 271.2, "r²SCAN-D4": 263.7, "ωB97M(2)": 284.5, "CCSD(T)": 297.8}], "agreement": {"margin": 4.0, "all methods": {"on_each_member's_sign": {"agree": 3, "disagree": 0}, "on_each_pair's_order": {"agree": 0, "disagree": 0, "too_close_to_tell": 3}}, "PBE0-D3(BJ) against ωB97M-V": {"on_each_member's_sign": {"agree": 3, "disagree": 0}, "on_each_pair's_order": {"agree": 0, "disagree": 0, "too_close_to_tell": 3}, "mean_difference": -24.9, "mean_absolute_difference_as_percent_of_the_mean_size": 8.5, "mean_absolute_difference_in_changes_between_members_as_percent_of_their_mean_size": null}, "r²SCAN-D4 against ωB97M-V": {"on_each_member's_sign": {"agree": 3, "disagree": 0}, "on_each_pair's_order": {"agree": 0, "disagree": 0, "too_close_to_tell": 3}, "mean_difference": -31.9, "mean_absolute_difference_as_percent_of_the_mean_size": 10.8, "mean_absolute_difference_in_changes_between_members_as_percent_of_their_mean_size": null}, "ωB97M(2) against ωB97M-V": {"on_each_member's_sign": {"agree": 3, "disagree": 0}, "on_each_pair's_order": {"agree": 1, "disagree": 0, "too_close_to_tell": 2}, "mean_difference": -12.2, "mean_absolute_difference_as_percent_of_the_mean_size": 4.1, "mean_absolute_difference_in_changes_between_members_as_percent_of_their_mean_size": null}, "CCSD(T) against ωB97M-V": {"on_each_member's_sign": {"agree": 3, "disagree": 0}, "on_each_pair's_order": {"agree": 0, "disagree": 0, "too_close_to_tell": 3}, "mean_difference": 0.9, "mean_absolute_difference_as_percent_of_the_mean_size": 0.6, "mean_absolute_difference_in_changes_between_members_as_percent_of_their_mean_size": null}}}, {"quantity": "the length of the bond that breaks, in Å", "methods_and_checks": ["Relaxed in PBE0-D3(BJ), in the DFT code. On 33 measured gas-phase bond lengths, PBE0-D3(BJ) is off by a mean of 0.009 Å (0.5%), and passes the marks that were set beforehand."], "members": [{"member": "MgCp(NEtMe) (Z = Cp)", "PBE0-D3(BJ)": 1.904}, {"member": "MgCl(NEtMe) (Z = Cl)", "PBE0-D3(BJ)": 1.89}, {"member": "Mg(NEtMe)2 (Z = NEtMe, ethylmethylamido)", "PBE0-D3(BJ)": 1.905}]}]}